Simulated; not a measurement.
{"formula": "C6H14Cl2MnN2O4", "space_group": "P2_1", "property": "magnetic ordering temperature, exchange couplings and magnons", "method": {"name": "r²SCAN+rVV10 fit to collinear orders' energies, with a classical Monte Carlo", "program": "The DFT code and UppASD 6.0.2", "known_error": "On insulators in our tests, it came within a quarter of the measured ordering temperature for 8 of 17, and was mostly too high."}, "notes": ["These values belong to the calculated collinear order, which may well not be the real one, and another order would have others.", "The couplings are from the energies of collinear orders, with the relaxed crystal held. 15 runs were made, in cells of up to 116 atoms. The k-meshes have 8 to 20 points.", "The model leaves out anisotropy, which can hold a collinear order against a small gain.", "The Curie–Weiss temperature is much rougher than an ordering temperature, and can have the wrong sign where couplings compete.", "A coupling's neighbours are the number of such pairs that an atom of its first site has, on average.", "With the same couplings, quantum spins S would have mean-field and Curie–Weiss temperatures (S + 1)/S times as large as these classical ones.", "For Cr, Mn, Fe and Ni, r²SCAN's couplings are about 1.2 to 2.2 times too strong (judging by Alaei et al., arXiv:2504.15764). Classical spins order too low, which partly hides that in the temperature.", "The remaining notes are on the crystal's structure and ground state.", "Without a U, the gap in r²SCAN+rVV10 of a compound with moments on an open d shell can be several times too narrow.", "r²SCAN+rVV10 can choose the wrong magnetic order, or give one to a crystal that really has none."], "caution": "Some of these results are doubtful; see the notes after them.", "structure": {"cell": {"a": 6.235, "b": 11.425, "c": 8.156, "beta": 99.32}, "sites": [["N", "2a", 0.1287, 0, 0.3651], ["N", "2a", 0.391, 0.8729, 0.0588], ["H", "2a", -0.0133, 0.2209, 0.2044], ["H", "2a", 0.0283, 0.783, 0.5989], ["H", "2a", 0.0881, -0.0039, 0.2396], ["H", "2a", 0.173, 0.1319, 0.0141], ["H", "2a", 0.2583, 0.7858, 0.7583], ["H", "2a", 0.266, 0.9585, 0.4224], ["H", "2a", 0.2674, 0.5636, 0.7504], ["H", "2a", 0.2432, 0.9116, 0.0271], ["H", "2a", 0.266, 0.0708, 0.7111], ["H", "2a", 0.2562, 0.2564, 0.7871], ["H", "2a", 0.3223, 0.2541, 0.1031], ["H", "2a", 0.4155, 0.7124, 0.5496], ["H", "2a", 0.4539, 0.1168, 0.095], ["H", "2a", 0.5225, 0.9067, 0.0166], ["Mn", "2a", 0.2766, 0.549, 0.2881], ["C", "2a", 0.0054, 0.5512, 0.5485], ["C", "2a", 0.1184, 0.734, 0.7028], ["C", "2a", 0.1968, 0.6175, 0.6441], ["C", "2a", 0.3308, 0.1753, 0.0293], ["C", "2a", 0.3847, 0.2028, 0.8581], ["C", "2a", 0.4007, 0.768, 0.13], ["O", "2a", 0.0231, 0.0507, 0.6079], ["O", "2a", 0.2423, 0.7231, 0.1811], ["O", "2a", 0.3518, 0.6336, 0.5363], ["O", "2a", 0.4091, 0.0967, 0.7707], ["Cl", "2a", 0.1228, 0.4618, 0.0219], ["Cl", "2a", 0.421, 0.3721, 0.4465]], "relaxed_in": "r²SCAN+rVV10", "starting_structure": "a measured one from the Crystallography Open Database"}, "values": {"neel_temperature_K": null, "mean_field_temperature_K": null, "curie_weiss_temperature_K": -1.4, "model_keeps_the_order": false, "magnon_bandwidth_meV": null, "mean_spins_with_what_they_induce_μB": {"Mn": 5.0}, "chief_couplings": [{"pair": "Mn–Mn", "distance_Å": 6.23, "neighbours": 2, "spins": "parallel", "J_meV": 0.02}, {"pair": "Mn–Mn", "distance_Å": 7.02, "neighbours": 2, "spins": "opposed", "J_meV": -0.09}, {"pair": "Mn–Mn", "distance_Å": 7.77, "neighbours": 2, "spins": "opposed", "J_meV": 0.0}, {"pair": "Mn–Mn", "distance_Å": 7.83, "neighbours": 2, "spins": "opposed", "J_meV": -0.02}, {"pair": "Mn–Mn", "distance_Å": 8.16, "neighbours": 2, "spins": "parallel", "J_meV": -0.07}, {"pair": "Mn–Mn", "distance_Å": 8.16, "neighbours": 2, "spins": "opposed", "J_meV": -0.01}]}, "ground_state": {"method": "r²SCAN+rVV10", "program": "dft", "energy_above_hull_meV_per_atom": 132, "magnetic_order": "antiferromagnetic", "kind_of_order_is_decided_in_this_method": false}, "notes_on_the_results": {"notes": ["They are fitted to E = −Σ J e·e over pairs of unit vectors, so a positive J favours parallel spins. There are 6 couplings, out to 8.2 Å, which take in those of longer bonds. The fit misses the energies by 0.00 meV per spin, where those energies span 0.34 meV per spin. One of the orders lies 0.09 meV per spin below the calculated order.", "All of one atom's couplings add up to: Mn +0.14 meV. In such a sum each counts as positive where it favours this order. In the model, parallel spins lie 0.25 meV per spin above this order, with the structure held.", "Cooled in UppASD, the model ends in a spiral or canted state, 0.09 meV per spin below this order. That gain is 57.0% of the cooled state's energy. In that state the Mn–Mn pairs at 6.23 Å that are parallel in this order have a mean cosine of 0.00, and the Mn–Mn pairs at 8.16 Å that are parallel in this order have a mean cosine of −0.94.", "In a classical Monte Carlo (UppASD) the cooled state orders at 0.67 K, against 1.3 K in mean field. Since that state isn't the collinear order that was calculated, neither of its temperatures is given as a value.", "The remaining notes are on the crystal's structure and ground state.", "The magnetic order is undecided, since the lowest states are too close to rank with confidence.", "The gap depends on the order: in r²SCAN+rVV10 and on the same k-points, another state, with a net moment of 5.0 μB per formula unit, has a gap that is 0.07 eV narrower."]}, "run_times": {"this_property": ["r²SCAN+rVV10 single point, 15 runs (spin-polarised): from 14 s (58 atoms, 20 k-points) to 44 s (116 atoms, 12 k-points) on 16 vCPUs, summing to 6.7 min.", "UppASD, classical Heisenberg Monte Carlo temperature scan with the model's ground state (2 spins and 12 couplings per cell, supercells of some thousands of spins): 22 s on 16 vCPUs (Intel Xeon).", "Together these used 1.9 vCPU-hours."]}}